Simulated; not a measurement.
{"formula": "Li2NiSn(PO4)2", "space_group": "P2_1/m", "property": "electric field gradients and quadrupole couplings", "method": {"name": "r²SCAN+U (U = 2.4 eV on Ni)", "program": "our DFT code", "known_error": "In our tests on 74 crystals, none a known magnet or with a U, 83 quadrupole couplings lay typically 10% from the measured ones, but small ones can be far off, and in four salts with nearly degenerate d orbitals Fe's Mössbauer splittings were mostly 1.6 to 3 times too large."}, "notes": ["The gradients are for atoms at rest. Vzz is the tensor's principal value of largest size. A coupling is the size of eQVzz/h, for the isotope's tabulated quadrupole moment Q (Stone, IAEA, INDC(NDS)-0833, 2021). A site's number counts its element's sites in the structure's order.", "Spin–orbit coupling is left out, which can move the gradients at and beside Sn. In our tests it moved some heavy elements' by next to nothing, and Bi's in Bi₂Se₃ by over half.", "The gradient at Ni is less sure than the known error says. In our repeats of gradients over 0.3 × 10²¹ V/m² that passed our other checks, our DFT code's and VASP's sizes differed by over a quarter at 17 of 48 sites of Ni and 12 of 44 of Ir, against 4% of all others.", "The gradients are those of the magnetic state, whose order, uneven filling of the orbitals or slight distortion can give a site a gradient or an asymmetry that the structure's symmetry forbids. Where it makes a site's atoms differ, the largest is given. An NQR line leaves out the hyperfine field of that order, which would split it.", "The remaining notes are on the crystal's structure and ground state.", "In our tests on oxides of divalent Mn or Ni, the gap in r²SCAN with a U was mostly too narrow, by up to 1.8 eV.", "r²SCAN+U can choose the wrong magnetic order, or give one to a crystal that really has none."], "caution": "Some of these results are doubtful; see the notes after them.", "structure": {"cell": {"a": 4.757, "b": 6.139, "c": 11.427, "beta": 91.71}, "sites": [["Li", "2a", 0, 0, 0], ["Li", "2d", 0.5, 0, 0.5], ["Ni", "2e", 0.0784, 0.25, 0.6988], ["Sn", "2e", 0.4679, 0.25, 0.229], ["P", "2e", 0.6741, 0.25, 0.8596], ["P", "2e", 0.908, 0.25, 0.4248], ["O", "2e", 0.2267, 0.25, 0.4081], ["O", "2e", 0.3567, 0.25, 0.8414], ["O", "2e", 0.769, 0.25, -0.0113], ["O", "2e", 0.8174, 0.25, 0.5528], ["O", "4f", 0.1817, 0.5512, 0.2005], ["O", "4f", 0.2413, 0.548, 0.6333]], "relaxed_in": "r²SCAN+U (U = 2.4 eV on Ni)", "starting_structure": "a calculated one from the Alexandria database"}, "values": {"sites": {"Li1": {"Vzz_1e21_V_per_m2": -0.42, "asymmetry": 0.34, "Vzz_axis": "towards a neighbouring O", "isotope": "7Li", "quadrupole_coupling_size_MHz": 0.407, "highest_NQR_line_MHz": 0.207}, "Li2": {"Vzz_1e21_V_per_m2": -0.126, "asymmetry": 0.97, "isotope": "7Li", "quadrupole_coupling_size_MHz": 0.121, "highest_NQR_line_MHz": 0.07}, "Ni": {"Vzz_1e21_V_per_m2": -2.49, "asymmetry": 0.18, "isotope": "61Ni", "quadrupole_coupling_size_MHz": 9.77, "highest_NQR_line_MHz": 4.91}, "Sn": {"Vzz_1e21_V_per_m2": 3.91, "asymmetry": 0.74}, "P1": {"Vzz_1e21_V_per_m2": -2.69, "asymmetry": 0.62}, "P2": {"Vzz_1e21_V_per_m2": -1.79, "asymmetry": 0.52}, "O1": {"Vzz_1e21_V_per_m2": 8.98, "asymmetry": 0.49, "isotope": "17O", "quadrupole_coupling_size_MHz": 5.56, "highest_NQR_line_MHz": 1.6}, "O2": {"Vzz_1e21_V_per_m2": 8.67, "asymmetry": 0.19, "isotope": "17O", "quadrupole_coupling_size_MHz": 5.36, "highest_NQR_line_MHz": 1.6}, "O3": {"Vzz_1e21_V_per_m2": 7.93, "asymmetry": 0.13, "isotope": "17O", "quadrupole_coupling_size_MHz": 4.91, "highest_NQR_line_MHz": 1.47}, "O4": {"Vzz_1e21_V_per_m2": 8.53, "asymmetry": 0.57, "isotope": "17O", "quadrupole_coupling_size_MHz": 5.28, "highest_NQR_line_MHz": 1.5}, "O5": {"Vzz_1e21_V_per_m2": 7.1, "asymmetry": 0.76, "isotope": "17O", "quadrupole_coupling_size_MHz": 4.4, "highest_NQR_line_MHz": 1.21}, "O6": {"Vzz_1e21_V_per_m2": 8.94, "asymmetry": 0.41, "isotope": "17O", "quadrupole_coupling_size_MHz": 5.53, "highest_NQR_line_MHz": 1.61}}}, "ground_state": {"method": "r²SCAN+U", "program": "our DFT code", "energy_above_hull_meV_per_atom": 86, "magnetic_order": "antiferromagnetic"}, "notes_on_the_results": {"notes": ["Where the asymmetry is near 1, Vzz's sign and axis say little."]}, "run_times": {"this_property": ["Our DFT code, r²SCAN+U single point with electric field gradients (28 atoms, 120 k-points, spin-polarised): 82 s on 16 vCPUs (Intel Xeon)."]}}